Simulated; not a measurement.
{"formula": "CdP15", "space_group": "P-1", "property": "band gap", "method": {"name": "HSE06, without phonons or spin–orbit coupling", "program": "dft", "known_error": "In our tests HSE06 closed several narrow gaps, of up to 0.3 eV, and an optical one of 0.75 eV. A zero can also be false where the real crystal has a lower symmetry."}, "caution": "The crystal's structure or ground state is in some doubt; see the notes after the results.", "structure": {"cell": {"a": 7.021, "b": 9.038, "c": 11.041, "alpha": 100.28, "beta": 99.5, "gamma": 106.57}, "sites": [["Cd", "2i", 0.1948, 0.2738, 0.5125], ["P", "2i", 0.0681, 0.4534, 0.2316], ["P", "2i", 0.0428, 0.8426, 0.3413], ["P", "2i", 0.1079, 0.2444, 0.8643], ["P", "2i", 0.1165, 0.6507, 0.6416], ["P", "2i", 0.1746, 0.8249, 0.0675], ["P", "2i", 0.1683, 0.502, 0.909], ["P", "2i", 0.2031, 0.0749, 0.1416], ["P", "2i", 0.2534, 0.689, 0.3519], ["P", "2i", 0.2631, 0.0715, 0.3481], ["P", "2i", 0.2623, 0.8857, 0.7754], ["P", "2i", 0.3768, 0.5595, 0.6394], ["P", "2i", 0.4227, 0.7738, 0.214], ["P", "2i", 0.4542, 0.5768, 0.842], ["P", "2i", 0.4254, 1, 0.6468], ["P", "2i", 0.4954, 0.1665, 0.0892]], "relaxed_in": "r²SCAN+rVV10", "starting_structure": "a guess, made by putting other elements into another crystal's structure, and relaxing or resizing it with learned potentials"}, "values": {"band_gap_eV": 0.0}, "ground_state": {"method": "r²SCAN+rVV10", "program": "dft", "energy_above_hull_meV_per_atom": 58, "band_gap_eV": 0.0, "magnetic_order": "none"}, "notes_on_the_results": {"notes": ["The remaining notes are on the crystal's structure and ground state.", "The crystal's relaxation moved far from the starting structure.", "The ground state's Fermi level lies about 0.6 eV above a gap of about 0.9 eV, with 2 electrons between them for every 32 atoms."]}, "run_times": {"this_property": ["HSE06 single point with band energies (32 atoms, 18 k-points, bands at 12 k-points): 30 s on 32 vCPUs (AMD EPYC)."]}}